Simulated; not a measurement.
{"material": "GaN, stress-free", "wanted": "its permittivity, stiffness and piezoelectric constants", "series": ["Wurtzites, in a cell of 48 formula units, stress-free: the host changes"], "method": "Plane-wave PAW DFT in our DFT code, at 0 K, in a neutral periodic cell of 48 formula units, Ga48N48, with a smooth cutoff centred at 570 eV (510 in HSE06). Structures were searched with the learned potential PET-MAD, and relaxed on the forces of r²SCAN+rVV10. The cell's a and c are relaxed, and it keeps its hexagonal shape. Values in r²SCAN, PBEsol, LDA and HSE06 are each relaxed again in that functional, on its own lattice. Gaps are between the last filled and the first empty level on four k-points that include Γ, after a search for lower electronic states. Optical permittivities and Born charges are by perturbation theory, on k-points that our DFT code refines. The ions' harmonic response, the stiffness and the Berry phases are by finite differences on a shifted 2×2×2 k-mesh, and in HSE06 on those four points.", "definitions": "Permittivities are relative and at fixed strain, stiffnesses are at fixed field, and piezoelectric constants are the proper ones. All are those of one domain, with no part from moving walls, hopping defects or a change of phase. Axis 3 is c, from a cation to the anion that it bonds along c, and the tensors are averaged about it. d33f = e33/C33 and e31f = e31 − e33·C13/C33 are a clamped film's, kt² = e33²/(e33² + ε₀·ε33·C33), and the sound speed is the longitudinal one at open circuit. The effective polar frequency is that at which one vibration with all the Born charges' strength would give the ions' part of the permittivity. The shifts are means along axis 3, for a field or a strain along it, and linearity is tested only there. Coordinations are Hoppe's effective ones.", "known_errors": ["Mean errors of r²SCAN+rVV10 against measurements at room temperature, with marks that were set beforehand: undoped wurtzites' stiffness, 5% on 15 values (mark 10%); undoped wurtzites' piezoelectric constants, 17% on 6 values (mark 20%); undoped wurtzites' static permittivity, 8% on 5 values (mark 15%); d33 in wurtzite alloys other than AlScN, 57% on 4 values (mark 30%), which misses; their gain in d33, 37% on 6 changes with doping (mark 50%); wurtzites' optical permittivity, 12% on 11 values (mark 10%) and 37% on 5 changes with doping (mark 50%), which misses.", "For GaN alone, the sizes were off by these amounts: static permittivity +0 to +1% (2 values); stiffness −2 to +5% (5 values); optical permittivity +1% (1 value).", "Most alloys' measured values are films' or resonators', and laboratories differ by up to about half, so that error may not all be the method's. Strained films, GaN's piezoelectric constants and hosts other than AlN, GaN and ZnO weren't checked against measurements.", "Against denser k-meshes, in three alloys, the semilocal permittivities, stiffnesses and e33 moved by 0.2% at most, and the shears' e by under 2%.", "In 8 polar cells VASP, along our DFT code's patterns of shifts, differed on average by 12.6% in the ions' part of ε33, 1.2% in e33 and 0.3% in C33.", "In 12 nitride alloys, the standard deviation between two or three quasi-random arrangements was 0 to 8% in e33, 1 to 12% in d33f and 0 to 5% in ε33."], "phases": {"wurtzite": {"static_permittivity_33": {"r²SCAN+rVV10": 10.54, "r²SCAN": 10.63, "PBEsol": 11.19, "LDA": 10.7, "HSE06": 10.28}, "static_permittivity_11": {"r²SCAN+rVV10": 9.54, "r²SCAN": 9.61, "PBEsol": 10.11, "LDA": 9.71, "HSE06": 9.26}, "optical_permittivity_33": {"r²SCAN+rVV10": 5.54, "r²SCAN": 5.54, "PBEsol": 6.03, "LDA": 5.82, "HSE06": 5.22}, "optical_permittivity_11": {"r²SCAN+rVV10": 5.38, "r²SCAN": 5.37, "PBEsol": 5.84, "LDA": 5.64, "HSE06": 5.08}, "e33_C_per_m2": {"r²SCAN+rVV10": 0.79, "r²SCAN": 0.73, "PBEsol": 0.75, "LDA": 0.81, "HSE06": 0.77}, "e31_C_per_m2": {"r²SCAN+rVV10": -0.44, "r²SCAN": -0.41, "PBEsol": -0.43, "LDA": -0.47, "HSE06": -0.42}, "e15_C_per_m2": {"r²SCAN+rVV10": -0.31, "r²SCAN": -0.28, "PBEsol": -0.29, "LDA": -0.32, "HSE06": -0.3}, "d33_pm_per_V": {"r²SCAN+rVV10": 2.6, "r²SCAN": 2.4, "PBEsol": 2.7, "LDA": 2.7, "HSE06": 2.6}, "d31_pm_per_V": {"r²SCAN+rVV10": -1.4, "r²SCAN": -1.3, "PBEsol": -1.4, "LDA": -1.5, "HSE06": -1.3}, "d15_pm_per_V": {"r²SCAN+rVV10": -3.2, "r²SCAN": -2.9, "PBEsol": -3.2, "LDA": -3.4, "HSE06": -2.9}, "d33f_pm_per_V": {"r²SCAN+rVV10": 1.96, "r²SCAN": 1.82, "PBEsol": 1.96, "LDA": 1.98, "HSE06": 1.92}, "e31f_C_per_m2": {"r²SCAN+rVV10": -0.63, "r²SCAN": -0.58, "PBEsol": -0.61, "LDA": -0.66, "HSE06": -0.61}, "thickness_coupling_kt2_percent": {"r²SCAN+rVV10": 1.6, "r²SCAN": 1.4, "PBEsol": 1.5, "LDA": 1.7, "HSE06": 1.6}, "C33_GPa": {"r²SCAN+rVV10": 404, "r²SCAN": 399, "PBEsol": 382, "LDA": 409, "HSE06": 401}, "C11_GPa": {"r²SCAN+rVV10": 365, "r²SCAN": 362, "PBEsol": 344, "LDA": 366, "HSE06": 368}, "C12_GPa": {"r²SCAN+rVV10": 137, "r²SCAN": 132, "PBEsol": 128, "LDA": 138, "HSE06": 134}, "C13_GPa": {"r²SCAN+rVV10": 98, "r²SCAN": 95, "PBEsol": 93, "LDA": 100, "HSE06": 97}, "C44_GPa": {"r²SCAN+rVV10": 97, "r²SCAN": 98, "PBEsol": 91, "LDA": 96, "HSE06": 100}, "sound_speed_along_c_km_per_s": {"r²SCAN+rVV10": 8.17, "r²SCAN": 8.14, "PBEsol": 7.96, "LDA": 8.14, "HSE06": 8.17}, "gap_eV": {"r²SCAN+rVV10": 2.37, "r²SCAN": 2.36, "PBEsol": 1.89, "LDA": 2.13, "HSE06": 3.23}, "lattice_constants_A": {"r²SCAN+rVV10": [3.177, 5.174], "r²SCAN": [3.184, 5.185], "PBEsol": [3.183, 5.186], "LDA": [3.153, 5.141], "HSE06": [3.185, 5.178]}, "what_explains_them_in_r²SCAN+rVV10": {"c_over_a": 1.629, "mean_u": 0.3767, "least_and_most_buckling_of_a_column_A": [0.64, 0.64], "volume_per_cation_site_A3": 22.61, "density_g_per_cm3": 6.149, "by_element": {"Ga": {"coordination": 4.0, "bond_A": 1.944, "bader_charge_e": 1.67, "born_charge_11_33_e": [2.63, 2.77], "shift_against_N_pm_per_MV_per_cm": 0.23, "shift_against_N_pm_per_percent_of_strain": 0.85}, "N": {"coordination": 4.0, "bond_A": 1.944, "bader_charge_e": -1.67, "born_charge_11_33_e": [-2.63, -2.77]}}, "effective_polar_frequency_11_33_per_cm": [557, 534], "ions'_part_of_the_permittivity_33": {"linear": 5.0, "between fields of ±1 MV/cm": 5.0}, "with_the_ions_clamped": {"e33_C_per_m2": -0.87, "C33_GPa": 466}, "ions'_part_of_e33_C_per_m2": {"linear": 1.66, "between strains of ±0.5%": 1.66}}}}, "r²SCAN+rVV10_structure_of_the_wurtzite_phase": {"cell_A": [[9.53, 0.0, 0.0], [0.0, 11.005, 0.0], [0.0, 0.0, 10.349]], "fractional_positions": {"Ga": "0.0000 0.0000 0.0000; 0.1667 0.2500 0.0000; 0.0000 0.1667 0.2500; 0.1667 0.4167 0.2500; 0.0000 0.0000 0.5000; 0.1667 0.2500 0.5000; 0.0000 0.1667 0.7500; 0.1667 0.4167 0.7500; 0.0000 0.5000 0.0000; 0.1667 0.7500 0.0000; 0.0000 0.6667 0.2500; 0.1667 0.9167 0.2500; 0.0000 0.5000 0.5000; 0.1667 0.7500 0.5000; 0.0000 0.6667 0.7500; 0.1667 0.9167 0.7500; 0.3333 0.0000 0.0000; 0.5000 0.2500 0.0000; 0.3333 0.1667 0.2500; 0.5000 0.4167 0.2500; 0.3333 0.0000 0.5000; 0.5000 0.2500 0.5000; 0.3333 0.1667 0.7500; 0.5000 0.4167 0.7500; 0.3333 0.5000 0.0000; 0.5000 0.7500 0.0000; 0.3333 0.6667 0.2500; 0.5000 0.9167 0.2500; 0.3333 0.5000 0.5000; 0.5000 0.7500 0.5000; 0.3333 0.6667 0.7500; 0.5000 0.9167 0.7500; 0.6667 0.0000 0.0000; 0.8333 0.2500 0.0000; 0.6667 0.1667 0.2500; 0.8333 0.4167 0.2500; 0.6667 0.0000 0.5000; 0.8333 0.2500 0.5000; 0.6667 0.1667 0.7500; 0.8333 0.4167 0.7500; 0.6667 0.5000 0.0000; 0.8333 0.7500 0.0000; 0.6667 0.6667 0.2500; 0.8333 0.9167 0.2500; 0.6667 0.5000 0.5000; 0.8333 0.7500 0.5000; 0.6667 0.6667 0.7500; 0.8333 0.9167 0.7500", "N": "0.0000 0.0000 0.1884; 0.1667 0.2500 0.1884; 0.0000 0.1667 0.4384; 0.1667 0.4167 0.4384; 0.0000 0.0000 0.6884; 0.1667 0.2500 0.6884; 0.0000 0.1667 0.9384; 0.1667 0.4167 0.9384; 0.0000 0.5000 0.1884; 0.1667 0.7500 0.1884; 0.0000 0.6667 0.4384; 0.1667 0.9167 0.4384; 0.0000 0.5000 0.6884; 0.1667 0.7500 0.6884; 0.0000 0.6667 0.9384; 0.1667 0.9167 0.9384; 0.3333 0.0000 0.1884; 0.5000 0.2500 0.1884; 0.3333 0.1667 0.4384; 0.5000 0.4167 0.4384; 0.3333 0.0000 0.6884; 0.5000 0.2500 0.6884; 0.3333 0.1667 0.9384; 0.5000 0.4167 0.9384; 0.3333 0.5000 0.1884; 0.5000 0.7500 0.1884; 0.3333 0.6667 0.4384; 0.5000 0.9167 0.4384; 0.3333 0.5000 0.6884; 0.5000 0.7500 0.6884; 0.3333 0.6667 0.9384; 0.5000 0.9167 0.9384; 0.6667 0.0000 0.1884; 0.8333 0.2500 0.1884; 0.6667 0.1667 0.4384; 0.8333 0.4167 0.4384; 0.6667 0.0000 0.6884; 0.8333 0.2500 0.6884; 0.6667 0.1667 0.9384; 0.8333 0.4167 0.9384; 0.6667 0.5000 0.1884; 0.8333 0.7500 0.1884; 0.6667 0.6667 0.4384; 0.8333 0.9167 0.4384; 0.6667 0.5000 0.6884; 0.8333 0.7500 0.6884; 0.6667 0.6667 0.9384; 0.8333 0.9167 0.9384"}}, "run_times": ["one phase's search with PET-MAD, and its r²SCAN+rVV10 relaxations in our DFT code (96 atoms): 48 s on 4 vCPUs (AMD EPYC).", "r²SCAN+rVV10 relaxations and responses to fields and strains, for 1 phase, in our DFT code (96 atoms): 4,767 s on 8 vCPUs (AMD EPYC).", "the phases relaxed again in r²SCAN, in our DFT code, with steps from PET-MAD (96 atoms): 63 s on 4 vCPUs (AMD EPYC).", "r²SCAN relaxations and responses to fields and strains, for 1 phase, in our DFT code (96 atoms): 56 s on one H200.", "the phases relaxed again in PBEsol, in our DFT code, with steps from PET-MAD (96 atoms): 34 s on 4 vCPUs (AMD EPYC).", "PBEsol relaxations and responses to fields and strains, for 1 phase, in our DFT code (96 atoms): 2,741 s on 8 vCPUs (AMD EPYC).", "the phases relaxed again in LDA, in our DFT code, with steps from PET-MAD (96 atoms): 44 s on 4 vCPUs (AMD EPYC).", "LDA relaxations and responses to fields and strains, for 1 phase, in our DFT code (96 atoms): 58 s on one H200.", "HSE06 relaxations and responses to fields and strains, for 1 phase, in our DFT code (96 atoms): 164 s on one H200."]}